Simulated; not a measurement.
{"formula": "Y2Fe3", "space_group": "Cmce", "property": "altermagnetism and spin splitting", "method": {"name": "r²SCAN", "program": "dft", "known_error": "Its classing of a given order agreed with a second analysis for all 137 antiferromagnets in our tests, so it is as sure as the calculated order and structure."}, "notes": ["These values belong to the calculated collinear order, which may well not be the real one, and another order would have others.", "In the calculated order, spins are parallel out to 4.58 Å, and opposed in all of the Fe1–Fe2 pairs at 4.71 Å and in none of the Fe2–Fe2 pairs at 4.90 Å. An element's sites are numbered as they come in the structure. The real crystal's pattern can be another.", "The remaining notes are on the crystal's structure and ground state.", "r²SCAN puts the magnetic metals Cr, Fe and Co too low in energy beside many of their compounds, so one that has been made can seem unstable, most of all where that element is among its competing phases.", "r²SCAN can give a metal moments that are too large, or that the real one lacks, and can choose the wrong order."], "structure": {"cell": {"a": 4.958, "b": 9.961, "c": 7.711}, "sites": [["Y", "8f", 0, 0.1549, 0.4044], ["Fe", "4a", 0, 0, 0], ["Fe", "8e", 0.25, 0.4137, 0.25]], "relaxed_in": "r²SCAN", "starting_structure": "a calculated one from the Open Quantum Materials Database"}, "values": {"is_altermagnet": false, "largest_spin_moment_within_a_sphere_μB": 2.55, "best_other_order_less_best_altermagnet_meV_per_magnetic_atom": -114}, "ground_state": {"method": "r²SCAN", "program": "dft", "energy_above_hull_meV_per_atom": 110, "magnetic_order": "antiferromagnetic"}, "notes_on_the_results": {"notes": ["It isn't an altermagnet, since a translation takes one spin's atoms to the other's, which makes the two spins' bands the same at every k-point. Of the orders that were searched, the best altermagnet lies 114 meV per Fe higher. That compares the best order of each sort on the structure and k-points of the search's rougher runs, and so leaves out what each gains by relaxing."]}}